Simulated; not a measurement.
{"formula": "Na2AcIrH8", "space_group": "P-3m1", "property": "effective masses", "method": {"name": "r²SCAN without spin–orbit coupling or phonons, as the bare bands' conductivity masses, averaged over each edge's carriers at 300 K", "program": "The DFT code and BoltzTraP2 26.3.1", "known_error": "We have no test on the edges of a gap that may lie between d levels, whose masses depend strongly on the functional."}, "notes": ["A carrier's mass is the harmonic mean over directions.", "The distance to the next band is the least at one k-point, among the states within 0.1 eV of the edge.", "Spin–orbit coupling on its heavy atoms can change the masses markedly.", "Values are capped at 50 mₑ. A heavier mass is only rough, and the interpolation's noise can make it far too light.", "The remaining notes are on the crystal's structure and ground state.", "The gap in r²SCAN is typically 20 to 30% too narrow, by our tests."], "structure": {"cell": {"a": 4.902, "c": 6.625}, "sites": [["Na", "2d", "1/3", "2/3", 0.3785], ["Ac", "1a", 0, 0, 0], ["Ir", "1b", 0, 0, 0.5], ["H", "2d", "1/3", "2/3", 0.0344], ["H", "6i", 0.1569, 0.8431, 0.651]], "relaxed_in": "r²SCAN", "starting_structure": "a calculated one from the Alexandria database"}, "values": {"electron_mass_mₑ": 0.61, "electron_masses_by_direction_mₑ": {"in the ab plane": 0.81, "along c": 0.4}, "electron_density_of_states_mass_mₑ": 1.4, "effective_density_of_conduction_states_at_300_K_per_cm3": 4e+19, "conduction_bottom_at": "M", "distance_to_the_next_conduction_band_eV": 1.08, "hole_mass_mₑ": 0.61, "hole_masses_by_direction_mₑ": {"in the ab plane": 0.41, "along c": "over 50"}, "hole_density_of_states_mass_mₑ": 1.6, "effective_density_of_valence_states_at_300_K_per_cm3": 5e+19, "valence_top_at": "A", "distance_to_the_next_valence_band_eV": 0.95}, "ground_state": {"method": "r²SCAN", "program": "dft", "energy_above_hull_meV_per_atom": 31, "magnetic_order": "none"}, "notes_on_the_results": {"notes": ["Holes, whose edge lies at A: 0.41 mₑ in the ab plane and 340 along c, with a harmonic mean of 0.61. Their density-of-states mass, with all bands and valleys, is 1.58 mₑ. At the edge's own wavevector, the next band lies 1.08 eV lower. Among the states within 0.1 eV of the edge, that vertical distance falls to about 0.95 eV."]}, "run_times": {"this_property": ["r²SCAN single point with band energies (12 atoms, 100 k-points, bands at 60 k-points): 14 s on 4 vCPUs (Intel Xeon).", "r²SCAN single point with band energies, 4 runs (12 atoms, 100 k-points): from 7 s (bands at 196 k-points) to 15 s (bands at 320 k-points) on 16 vCPUs (Intel Xeon), summing to 44 s.", "BoltzTraP2, band interpolation and Boltzmann transport (12 atoms, 3 bands, 465 irreducible k-points): 6 s on 4 vCPUs (AMD EPYC).", "Together these used 13 vCPU-minutes."]}}